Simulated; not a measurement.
{"series": "Core levels after adsorption of AlMe3 on AlN(10-10)", "what_changes": "how the surface is ended", "about": "These values are gathered from the members' own records, and the series may have further members that aren't given here. A pair of members is compared in the methods that have both. The methods disagree on it if two put it in opposite orders, each by more than any stated margin, and it's otherwise too close to tell if one is within that margin. Signs are counted likewise. A percentage is null where the mean size is within the margin. Agreement between methods doesn't show that they're right.", "quantities": [{"quantity": "Al 2p3/2 binding energy from the clean face's vacuum level, in eV", "methods_and_checks": ["Plane-wave PAW DFT in VASP 6.6.1, as the difference of total energies with and without a core hole, corrected on a surface for the hole's periodic images. Each functional takes the same structure, which r²SCAN+rVV10 in our DFT code relaxed, mostly from a learned potential's proposal. Each element's binding energies are tied to one measured line, so the functionals' agreement on their size shows little, and it's their changes between members that test them. The runs have a frozen core, and on our test molecules r²SCAN's 2p shifts of Al, Si, P and S were on average 6 to 7% larger than all-electron PySCF's, by up to 0.6 eV, and some metals' were off by as large a share or more. A small shift whose initial- and final-state parts nearly cancel can be off by a larger one. A member with unlike atoms of an element gives the sort that its note names. Unless the quantity names an element, that atom can be of another element from one member to the next, as the one that binds comes first. Outside metals each face has its own zero, its vacuum level, so a change of binding energy between faces includes that of their potentials, and spectra wouldn't show it as it stands. Members can differ in their site and coverage, and their own records have the known errors."], "members": [{"member": "bare AlN(10-10)", "note": "2p3/2 of Al in AlMe3, bonded to 3 C, and to N of the surface; its sort is unchecked against measurements", "r²SCAN": 77.81, "HSE06": 77.73, "PBEsol": 77.72}, {"member": "AlN(10-10), with one NH₂ on each top Al and one H on each top N", "note": "2p3/2 of Al in AlMe3, bonded to 3 C, and to N of the surface; its sort is unchecked against measurements", "r²SCAN": 76.25, "HSE06": 76.17, "PBEsol": 76.15}, {"member": "AlN(10-10), with one OH on each top Al and one H on each top N", "note": "2p3/2 of Al in AlMe3, bonded to 3 C, and to O of the surface; its sort is unchecked against measurements", "r²SCAN": 76.91, "HSE06": 76.84, "PBEsol": 76.79}], "agreement": {"margin": 0.1, "all methods": {"on_each_member's_sign": {"agree": 3, "disagree": 0}, "on_each_pair's_order": {"agree": 3, "disagree": 0}}, "HSE06 against r²SCAN": {"on_each_member's_sign": {"agree": 3, "disagree": 0}, "on_each_pair's_order": {"agree": 3, "disagree": 0}, "mean_difference": -0.0767, "mean_absolute_difference_as_percent_of_the_mean_size": 0.1, "mean_absolute_difference_in_changes_between_members_as_percent_of_their_mean_size": 0.6}, "PBEsol against r²SCAN": {"on_each_member's_sign": {"agree": 3, "disagree": 0}, "on_each_pair's_order": {"agree": 3, "disagree": 0}, "mean_difference": -0.103, "mean_absolute_difference_as_percent_of_the_mean_size": 0.1, "mean_absolute_difference_in_changes_between_members_as_percent_of_their_mean_size": 1.9}}}, {"quantity": "shift from free AlMe3's Al bonded to 3 C, in eV", "methods_and_checks": ["Plane-wave PAW DFT in VASP 6.6.1, as the difference of total energies with and without a core hole, corrected on a surface for the hole's periodic images. Each functional takes the same structure, which r²SCAN+rVV10 in our DFT code relaxed, mostly from a learned potential's proposal. Each element's binding energies are tied to one measured line, so the functionals' agreement on their size shows little, and it's their changes between members that test them. The runs have a frozen core, and on our test molecules r²SCAN's 2p shifts of Al, Si, P and S were on average 6 to 7% larger than all-electron PySCF's, by up to 0.6 eV, and some metals' were off by as large a share or more. A small shift whose initial- and final-state parts nearly cancel can be off by a larger one. A member with unlike atoms of an element gives the sort that its note names. Unless the quantity names an element, that atom can be of another element from one member to the next, as the one that binds comes first. Outside metals each face has its own zero, its vacuum level, so a change of binding energy between faces includes that of their potentials, and spectra wouldn't show it as it stands. Members can differ in their site and coverage, and their own records have the known errors."], "members": [{"member": "bare AlN(10-10)", "note": "2p3/2 of Al in AlMe3, bonded to 3 C, and to N of the surface; counted from free AlMe3's Al bonded to 3 C; its sort is unchecked against measurements", "r²SCAN": -1.53, "HSE06": -1.57, "PBEsol": -1.6}, {"member": "AlN(10-10), with one NH₂ on each top Al and one H on each top N", "note": "2p3/2 of Al in AlMe3, bonded to 3 C, and to N of the surface; counted from free AlMe3's Al bonded to 3 C; its sort is unchecked against measurements", "r²SCAN": -3.09, "HSE06": -3.13, "PBEsol": -3.16}, {"member": "AlN(10-10), with one OH on each top Al and one H on each top N", "note": "2p3/2 of Al in AlMe3, bonded to 3 C, and to O of the surface; counted from free AlMe3's Al bonded to 3 C; its sort is unchecked against measurements", "r²SCAN": -2.43, "HSE06": -2.46, "PBEsol": -2.53}], "agreement": {"margin": 0.1, "all methods": {"on_each_member's_sign": {"agree": 3, "disagree": 0}, "on_each_pair's_order": {"agree": 3, "disagree": 0}}, "HSE06 against r²SCAN": {"on_each_member's_sign": {"agree": 3, "disagree": 0}, "on_each_pair's_order": {"agree": 3, "disagree": 0}, "mean_difference": -0.0367, "mean_absolute_difference_as_percent_of_the_mean_size": 1.6, "mean_absolute_difference_in_changes_between_members_as_percent_of_their_mean_size": 0.6}, "PBEsol against r²SCAN": {"on_each_member's_sign": {"agree": 3, "disagree": 0}, "on_each_pair's_order": {"agree": 3, "disagree": 0}, "mean_difference": -0.08, "mean_absolute_difference_as_percent_of_the_mean_size": 3.4, "mean_absolute_difference_in_changes_between_members_as_percent_of_their_mean_size": 1.9}}}, {"quantity": "C 1s binding energy from the clean face's vacuum level, in eV", "methods_and_checks": ["Plane-wave PAW DFT in VASP 6.6.1, as the difference of total energies with and without a core hole, corrected on a surface for the hole's periodic images. Each functional takes the same structure, which r²SCAN+rVV10 in our DFT code relaxed, mostly from a learned potential's proposal. Each element's binding energies are tied to one measured line, so the functionals' agreement on their size shows little, and it's their changes between members that test them. The runs have a frozen core, and on our test molecules r²SCAN's 2p shifts of Al, Si, P and S were on average 6 to 7% larger than all-electron PySCF's, by up to 0.6 eV, and some metals' were off by as large a share or more. A small shift whose initial- and final-state parts nearly cancel can be off by a larger one. A member with unlike atoms of an element gives the sort that its note names. Unless the quantity names an element, that atom can be of another element from one member to the next, as the one that binds comes first. Outside metals each face has its own zero, its vacuum level, so a change of binding energy between faces includes that of their potentials, and spectra wouldn't show it as it stands. Members can differ in their site and coverage, and their own records have the known errors."], "members": [{"member": "bare AlN(10-10)", "note": "1s of C in AlMe3, bonded to 3 H and Al, and to Al of the surface; its sort is unchecked against measurements", "r²SCAN": 288.84, "HSE06": 288.83, "PBEsol": 288.89}, {"member": "AlN(10-10), with one NH₂ on each top Al and one H on each top N", "note": "1s of C in AlMe3, bonded to 3 H and Al; the mean of 1 at 287.04 and 2 at 287.21 in r²SCAN; its sort is unchecked against measurements", "r²SCAN": 287.15, "HSE06": 287.17, "PBEsol": 287.21}, {"member": "AlN(10-10), with one OH on each top Al and one H on each top N", "note": "1s of C in AlMe3, bonded to 3 H and Al; its sort is unchecked against measurements", "r²SCAN": 287.48, "HSE06": 287.51, "PBEsol": 287.51}], "agreement": {"margin": 0.1, "all methods": {"on_each_member's_sign": {"agree": 3, "disagree": 0}, "on_each_pair's_order": {"agree": 3, "disagree": 0}}, "HSE06 against r²SCAN": {"on_each_member's_sign": {"agree": 3, "disagree": 0}, "on_each_pair's_order": {"agree": 3, "disagree": 0}, "mean_difference": 0.0133, "mean_absolute_difference_as_percent_of_the_mean_size": 0.0, "mean_absolute_difference_in_changes_between_members_as_percent_of_their_mean_size": 2.4}, "PBEsol against r²SCAN": {"on_each_member's_sign": {"agree": 3, "disagree": 0}, "on_each_pair's_order": {"agree": 3, "disagree": 0}, "mean_difference": 0.0467, "mean_absolute_difference_as_percent_of_the_mean_size": 0.0, "mean_absolute_difference_in_changes_between_members_as_percent_of_their_mean_size": 1.8}}}, {"quantity": "shift from free AlMe3's C bonded to 3 H and Al, in eV", "methods_and_checks": ["Plane-wave PAW DFT in VASP 6.6.1, as the difference of total energies with and without a core hole, corrected on a surface for the hole's periodic images. Each functional takes the same structure, which r²SCAN+rVV10 in our DFT code relaxed, mostly from a learned potential's proposal. Each element's binding energies are tied to one measured line, so the functionals' agreement on their size shows little, and it's their changes between members that test them. The runs have a frozen core, and on our test molecules r²SCAN's 2p shifts of Al, Si, P and S were on average 6 to 7% larger than all-electron PySCF's, by up to 0.6 eV, and some metals' were off by as large a share or more. A small shift whose initial- and final-state parts nearly cancel can be off by a larger one. A member with unlike atoms of an element gives the sort that its note names. Unless the quantity names an element, that atom can be of another element from one member to the next, as the one that binds comes first. Outside metals each face has its own zero, its vacuum level, so a change of binding energy between faces includes that of their potentials, and spectra wouldn't show it as it stands. Members can differ in their site and coverage, and their own records have the known errors."], "members": [{"member": "bare AlN(10-10)", "note": "1s of C in AlMe3, bonded to 3 H and Al, and to Al of the surface; counted from free AlMe3's C bonded to 3 H and Al; its sort is unchecked against measurements", "r²SCAN": -0.62, "HSE06": -0.65, "PBEsol": -0.65}, {"member": "AlN(10-10), with one NH₂ on each top Al and one H on each top N", "note": "1s of C in AlMe3, bonded to 3 H and Al; the mean of 1 at -2.41 and 2 at -2.24 in r²SCAN; counted from free AlMe3's C bonded to 3 H and Al; its sort is unchecked against measurements", "r²SCAN": -2.3, "HSE06": -2.31, "PBEsol": -2.33}, {"member": "AlN(10-10), with one OH on each top Al and one H on each top N", "note": "1s of C in AlMe3, bonded to 3 H and Al; counted from free AlMe3's C bonded to 3 H and Al; its sort is unchecked against measurements", "r²SCAN": -1.97, "HSE06": -1.97, "PBEsol": -2.03}], "agreement": {"margin": 0.1, "all methods": {"on_each_member's_sign": {"agree": 3, "disagree": 0}, "on_each_pair's_order": {"agree": 3, "disagree": 0}}, "HSE06 against r²SCAN": {"on_each_member's_sign": {"agree": 3, "disagree": 0}, "on_each_pair's_order": {"agree": 3, "disagree": 0}, "mean_difference": -0.0133, "mean_absolute_difference_as_percent_of_the_mean_size": 0.8, "mean_absolute_difference_in_changes_between_members_as_percent_of_their_mean_size": 1.8}, "PBEsol against r²SCAN": {"on_each_member's_sign": {"agree": 3, "disagree": 0}, "on_each_pair's_order": {"agree": 3, "disagree": 0}, "mean_difference": -0.04, "mean_absolute_difference_as_percent_of_the_mean_size": 2.5, "mean_absolute_difference_in_changes_between_members_as_percent_of_their_mean_size": 1.8}}}, {"quantity": "shift from the substrate's own line, of a surface atom that the species has changed, in eV", "methods_and_checks": ["Plane-wave PAW DFT in VASP 6.6.1, as the difference of total energies with and without a core hole, corrected on a surface for the hole's periodic images. Each functional takes the same structure, which r²SCAN+rVV10 in our DFT code relaxed, mostly from a learned potential's proposal. Each element's binding energies are tied to one measured line, so the functionals' agreement on their size shows little, and it's their changes between members that test them. The runs have a frozen core, and on our test molecules r²SCAN's 2p shifts of Al, Si, P and S were on average 6 to 7% larger than all-electron PySCF's, by up to 0.6 eV, and some metals' were off by as large a share or more. A small shift whose initial- and final-state parts nearly cancel can be off by a larger one. A member with unlike atoms of an element gives the sort that its note names. Unless the quantity names an element, that atom can be of another element from one member to the next, as the one that binds comes first. Outside metals each face has its own zero, its vacuum level, so a change of binding energy between faces includes that of their potentials, and spectra wouldn't show it as it stands. Members can differ in their site and coverage, and their own records have the known errors."], "members": [{"member": "bare AlN(10-10)", "note": "2p3/2 of surface Al bonded to 3 N, and to C of the species; its sort is unchecked against measurements", "r²SCAN": 0.56, "HSE06": 0.57, "PBEsol": 0.51}, {"member": "AlN(10-10), with one NH₂ on each top Al and one H on each top N", "note": "1s of surface N bonded to 2 H and Al, and to Al of the species; its sort is unchecked against measurements", "r²SCAN": 1.92, "HSE06": 1.87, "PBEsol": 1.76}], "agreement": {"margin": 0.1, "all methods": {"on_each_member's_sign": {"agree": 2, "disagree": 0}, "on_each_pair's_order": {"agree": 1, "disagree": 0}}, "HSE06 against r²SCAN": {"on_each_member's_sign": {"agree": 2, "disagree": 0}, "on_each_pair's_order": {"agree": 1, "disagree": 0}, "mean_difference": -0.02, "mean_absolute_difference_as_percent_of_the_mean_size": 2.4, "mean_absolute_difference_in_changes_between_members_as_percent_of_their_mean_size": 4.4}, "PBEsol against r²SCAN": {"on_each_member's_sign": {"agree": 2, "disagree": 0}, "on_each_pair's_order": {"agree": 1, "disagree": 0}, "mean_difference": -0.105, "mean_absolute_difference_as_percent_of_the_mean_size": 8.5, "mean_absolute_difference_in_changes_between_members_as_percent_of_their_mean_size": 8.1}}}]}